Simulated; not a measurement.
{"formula": "MoSeS", "space_group": "P6_3mc", "property": "point defect", "of": {"defect": "N on S's site"}, "method": {"name": "r²SCAN+rVV10 supercell at one k-point, searched from several starting structures in PBEsol, corrected for its size, and set against HSE06's band edges", "program": "VASP 6.6.1, with our DFT code for the band edges and the permittivity, and pydefect 0.10.1 for the correction", "known_error": "Twenty-four acceptors' levels were 0.26 eV from measured ones on average, and mostly too deep; formation energies were 0.5 eV off for Schottky and Frenkel pairs, nearly all in halides, and a like calculation of neutral oxygen vacancies was 0.8 eV off."}, "notes": ["Charges from +1 to −1 were calculated, in a supercell of 54 atoms whose images lie 9.7 Å apart. There, at one mean-value k-point, away from Γ, VASP relaxed six defect structures with PBEsol, and then, with r²SCAN+rVV10, the best at each charge that the defect held. A relaxation stops, often at its first step in the second functional, once it is predicted to gain under 4 meV more in the first or 8 meV in the second, and that gain is counted. One that runs out of steps may have up to 50 meV left. The size correction (after Kumagai and Oba) uses a static permittivity of 6.4 to 15.8 by axis.", "N₂ is taken as no richer than at 1000 K and 1 bar, and all else is at 0 K.", "Only the nearest neighbours are listed, so longer bonds may be left out."], "caution": "Some of these results are doubtful; see the notes after them.", "values": {"host_band_gap_eV": 1.36, "stable_charges": [0, -1], "transition_levels": [{"charges": "0/-1", "above_valence_band_eV": 0.32, "below_conduction_band_eV": 1.04}], "formation_energy_with_fermi_level_at_valence_band_top_eV": {"0": 1.65, "-1": 1.97}, "formation_energy_with_fermi_level_in_mid_gap_eV": 1.29, "growth_for_these_energies": {"favours_the_defect": "most", "chemical_potentials_from_elements_at_0_K_eV": {"N": -1.03, "S": -1.38}, "in_equilibrium_with": ["the phases into which the crystal would decompose, in its place", "N₂ gas at 1000 K and 1 bar", "solid Mo₃Se₄S₂ from our own calculations", "solid Mo₅N₆ (structure by analogy)"]}, "unpaired_electrons": {"0": 1, "-1": 0}}, "structure": {"cell": {"a": 3.238, "c": 12.733}, "sites": [["Mo", "2b", "1/3", "2/3", 0], ["Se", "2b", "1/3", "2/3", 0.367], ["S", "2b", "1/3", "2/3", 0.6195]], "relaxed_in": "r²SCAN+rVV10", "starting_structure": "a calculated one from the Open Quantum Materials Database"}, "ground_state": {"method": "r²SCAN+rVV10", "program": "our DFT code", "energy_above_hull_meV_per_atom": 6, "magnetic_order": "none"}, "notes_on_the_results": {"notes": ["Aligned by the mean electrostatic potential, HSE06's valence-band top lies 0.24 eV below r²SCAN+rVV10's, and its conduction-band bottom 0.19 eV above r²SCAN+rVV10's, whose gap is 0.93 eV with the supercell's settings. Unless it is said below, a deep level stays put while those edges move, so its depth changes by that edge's shift.", "At a charge of 0 the hole has a wide orbital made of the band's own states, so that hole's energy is counted from the valence-band top, and moves with it from r²SCAN to HSE06.", "At a charge of −1, it has 3 Mo at 2.02 Å, where S had 3 Mo at 2.41 Å, and lies 0.5 Å off the site. At a charge of 0, with one unpaired electron and 64% of the atoms' spin on three Mo and one N, it has 3 Mo at 2.01 Å, where S had 3 Mo at 2.41 Å, and lies 0.5 Å off the site.", "These energies put the crystal 6 meV per atom above its competing phases of other formulas, which is within the functional's error, so it is taken as level with them, which narrows the chemical potentials' range or fixes them.", "The following capture's numbers are only for information, and aren't settled, since a carrier has a wide orbital, which so small a cell confines. At a charge of 0 the defect can capture an electron from the conduction-band bottom, which frees 1.04 eV. The atoms then move, by 0.4 amu^½ Å in mass-weighted distance, and give 0.03 eV to phonons, so the emission peaks at 1.01 eV. They relax too little within the cell for the phonons' energy to be told from noise, but by a classical estimate the band is 0.10 eV wide at half its height at 300 K. As it came, that energy is 52 meV, for a Huang–Rhys factor of 0.6, which is only for information. The two states' parabolas cross 7.6 eV up, which is the classical barrier to capture without light. Any error in HSE06's gap passes into these energies.", "These further numbers aren't settled. At a charge of 0 the search for a trapped hole found one that is bound by 0.48 eV, but only 15% of it lies on its leading atom. The distortion that traps the hole costs 0.07 eV, so that its light would peak at 0.81 eV.", "With the Fermi level at the valence-band top, the formation energy is 1.78 eV at a charge of +1. By these runs that charge is never stable, and in a larger cell the defect may not keep it.", "The remaining notes are on the crystal's structure and ground state.", "At its size, the gap in r²SCAN+rVV10 is typically 20 to 40% too narrow, by our tests, and can be under half the real one."]}, "run_times": {"this_property": ["Our DFT code, r²SCAN single point, 2 runs (6 atoms): 5 s (98 k-points) and 7 s (432 k-points) on 4 vCPUs (AMD EPYC).", "Our DFT code, r²SCAN single point with band energies, 4 runs (6 atoms): from 6 s (243 k-points, bands at 4 k-points) to 13 s (300 k-points, bands at 124 k-points) on 4 vCPUs (AMD EPYC), summing to 35 s.", "Our DFT code, HSE06 single point with band energies (6 atoms, 243 k-points, bands at 1 k-point): 30 s on 16 vCPUs (AMD EPYC).", "Our DFT code, HSE06 single point (6 atoms, 243 k-points): 23 s on 16 vCPUs (AMD EPYC).", "Our DFT code, r²SCAN DFPT Γ-point phonons, permittivity and Born charges with their ground state (6 atoms, 243 k-points, further k-points of its own for the field's response): 23 s on 16 vCPUs (AMD EPYC).", "pydefect, finite-size charge corrections, 12 runs: 2 to 4 s each on 4 vCPUs (AMD EPYC), summing to 32 s.", "Its runs, timed or not, include those on the perfect crystal, and any on an element, but not those behind its hull of competing phases."]}}